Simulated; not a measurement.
{"formula": "ZrGa6Al", "space_group": "Cmmm", "property": "electric field gradients and quadrupole couplings", "method": {"name": "r²SCAN", "program": "dft", "known_error": "In our tests on 74 crystals, 83 quadrupole couplings of various elements lay typically 10% from the measured ones, and within 25% four times in five, though small ones can be far off."}, "notes": ["The gradients are for atoms at rest. Vzz is the tensor's principal value of largest size. A coupling is the size of eQVzz/h, for the isotope's tabulated quadrupole moment Q (Stone, IAEA, INDC(NDS)-0833, 2021). A site's number counts its element's sites in the structure's order."], "caution": "Some of these results are doubtful; see the notes after them.", "structure": {"cell": {"a": 5.941, "b": 9.49, "c": 4.991}, "sites": [["Zr", "2a", 0, 0, 0], ["Ga", "4e", 0.25, 0.25, 0], ["Ga", "4h", 0.29, 0, 0.5], ["Ga", "4j", 0, 0.2062, 0.5], ["Al", "2b", 0.5, 0, 0]], "relaxed_in": "r²SCAN", "starting_structure": "a calculated one from the Alexandria database"}, "values": {"sites": {"Zr": {"Vzz_1e21_V_per_m2": 2.64, "asymmetry": 0.07, "isotope": "91Zr", "quadrupole_coupling_size_MHz": 11.2, "highest_NQR_line_MHz": 3.37}, "Ga1": {"Vzz_1e21_V_per_m2": -10.2, "asymmetry": 0.51, "isotope": "69Ga", "quadrupole_coupling_size_MHz": 42.2, "highest_NQR_line_MHz": 22.0}, "Ga2": {"Vzz_1e21_V_per_m2": 7.87, "asymmetry": 0.35, "isotope": "69Ga", "quadrupole_coupling_size_MHz": 32.5, "highest_NQR_line_MHz": 16.6}, "Ga3": {"Vzz_1e21_V_per_m2": -2.25, "asymmetry": 0.47, "isotope": "69Ga", "quadrupole_coupling_size_MHz": 9.31, "highest_NQR_line_MHz": 4.83}, "Al": {"Vzz_1e21_V_per_m2": -2.4, "asymmetry": 0.19, "Vzz_axis": "along a (towards a neighbouring Zr)", "isotope": "27Al", "quadrupole_coupling_size_MHz": 8.52, "highest_NQR_line_MHz": 2.54}}}, "ground_state": {"method": "r²SCAN", "program": "dft", "energy_above_hull_meV_per_atom": 146, "magnetic_order": "none"}, "notes_on_the_results": {"notes": ["By Löwdin's projections, Al's p orbital along the axis of Vzz holds 0.74 electrons, and the two across it 0.59 each on average. These counts move charge from anions to cations, so they compare only between sites with like neighbours, and to about 0.03 electron. In our tests an imbalance of under 0.2 electron followed the gradient poorly.", "At Zr, Ga1, Ga2 and Ga3, a coarser mesh of k-points may change the gradient by up to a quarter, or by 0.04 × 10²¹ V/m² where it is small."]}, "run_times": {"this_property": ["r²SCAN single point with electric field gradients, 2 runs (8 atoms): 13 s (1,344 k-points) and 19 s (2,880 k-points) on 16 vCPUs (Intel Xeon).", "r²SCAN single point (8 atoms, 600 k-points): 14 s on 4 vCPUs (AMD EPYC).", "Together these used 9.5 vCPU-minutes."]}}